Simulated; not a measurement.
{"formula": "La6Fe2Zn", "space_group": "Immm", "property": "plasma frequency and Fermi velocity", "method": {"name": "r²SCAN", "program": "The DFT code and BoltzTraP2 26.3.1", "known_error": "In our tests on 28 metals, its plasma frequencies missed the measured ones by 13% in the median and were mostly too high, most of all in the magnets Fe and FeSn, at 1.7 and 2.6 times the measured."}, "notes": ["BoltzTraP2 interpolated the bands from 1245 irreducible k-points. The sums over the Fermi surface are at 300 K, without spin–orbit coupling. The plasma frequency is Drude's, unscreened. All electrons are taken to have one mean free path λ, which isn't calculated. Correlations that make electrons heavier are left out.", "These are the figures of the magnetic order that is given, and can change much with that order.", "The remaining notes are on the crystal's structure and ground state.", "r²SCAN puts the magnetic metals Cr, Fe and Co too low in energy beside many of their compounds, so one that has been made can seem unstable, most of all where that element is among its competing phases.", "r²SCAN can give a metal moments that are too large, or that the real one lacks, and can choose the wrong order."], "values": {"plasma_frequency_eV": 1.86, "rms_fermi_velocity_1e5_m_per_s": 2.22, "resistivity_times_mean_free_path_1e-16_ohm_m2": 34.8, "lowest_plasma_frequency_eV": 1.63, "highest_plasma_frequency_eV": 2.04, "resistivity_times_mean_free_path_along_best_axis_1e-16_ohm_m2": 31.1, "resistivity_times_mean_free_path_along_worst_axis_1e-16_ohm_m2": 43.1, "spin_polarisation_of_current_percent": 14}, "structure": {"cell": {"a": 10.033, "b": 9.974, "c": 10.542}, "sites": [["La", "8l", 0, 0.3025, 0.2362], ["La", "8m", 0.1955, 0, 0.1829], ["La", "8n", 0.2769, 0.3191, 0], ["Fe", "4g", 0, 0.1229, 0], ["Fe", "4i", 0, 0, 0.3921], ["Zn", "2b", 0, 0.5, 0.5], ["Zn", "2d", 0.5, 0, 0.5]], "relaxed_in": "r²SCAN", "starting_structure": "a calculated one from the Alexandria database"}, "ground_state": {"method": "r²SCAN", "program": "dft", "energy_above_hull_meV_per_atom": 102, "magnetic_order": "ferrimagnetic"}, "notes_on_the_results": {"notes": ["The plasma frequency is 2.04 eV along a, 1.90 along c and 1.63 along b, with a root mean square of 1.86.", "The resistivity times λ is 31.1 × 10⁻¹⁶ Ω m² along a, 32.3 along c and 43.1 along b, with a harmonic mean of 34.8.", "The mean plasma frequency is 1.40 eV for the majority spin and 1.22 eV for the minority spin, which add in squares. In these sums the two spins have 0.43 and 0.35 states per eV and atom, with root-mean-square velocities of 2.26 and 2.17 × 10⁵ m/s. With one relaxation time, the current's spin polarisation is 14%, in favour of the majority spin."]}, "run_times": {"this_property": ["r²SCAN single point with band energies, 12 runs (18 atoms, 192 k-points, spin-polarised): from 1.8 min (bands at 256 k-points) to 8.5 min (bands at 415 k-points) on 16 vCPUs, summing to 48 min.", "BoltzTraP2, band interpolation and Boltzmann transport, 5 runs (18 atoms, 23 bands): from 5 s (38 irreducible k-points) to 16 s (1,245 irreducible k-points) on 4 vCPUs (AMD EPYC), summing to 40 s.", "Together these used 13 vCPU-hours."]}}